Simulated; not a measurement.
{"formula": "CsVSeS2", "space_group": "P-1", "property": "band gap", "method": {"name": "HSE06, without phonons or spin–orbit coupling", "program": "dft", "known_error": "In our tests on 44 magnetic insulators of 3d metals, HSE06 missed the measured gap, mostly an edge of absorption, by 0.7 eV on average, and was usually too wide."}, "notes": ["Whether the gap is direct is judged in the zone of the magnetic cell, which is twice as large as the crystal's primitive cell and folds its bands.", "HSE06 can open a false gap in a magnetic chalcogenide, pnictide or intermetallic compound of V, Cr, Fe, Co or Ni that is really a metal, or make a real gap far too wide: in one of our tests three times the measured one.", "The remaining notes are on the crystal's structure and ground state.", "r²SCAN+rVV10 can choose the wrong magnetic order, or give one to a crystal that really has none."], "caution": "The crystal's structure or ground state is in some doubt; see the notes after the results.", "structure": {"cell": {"a": 5.884, "b": 7.304, "c": 8.28, "alpha": 122.87, "beta": 94.76, "gamma": 104.62}, "sites": [["Cs", "2i", 0.2738, 0.2925, 0.1159], ["V", "2i", 0.2307, 0.9462, 0.5062], ["Se", "2i", 0.1897, 0.6684, 0.5949], ["S", "2i", 0.1659, 0.2751, 0.6906], ["S", "2i", 0.3864, 0.9033, 0.2589]], "relaxed_in": "r²SCAN+rVV10", "starting_structure": "a guess, made by putting other elements into another crystal's structure, and relaxing or resizing it with learned potentials"}, "values": {"band_gap_eV": 1.61, "gap_type": "indirect", "least_direct_gap_eV": 1.75}, "ground_state": {"method": "r²SCAN+rVV10", "program": "dft", "energy_above_hull_meV_per_atom": 4, "band_gap_eV": 0.58, "magnetic_order": "antiferromagnetic"}, "notes_on_the_results": {"notes": ["HSE06 was started in more than one way, since it can stay in whichever state of an open shell it begins with.", "The run that is given began from a filling of the orbitals that a search in PBEsol+U had found, with a U on the d or f orbitals in its semilocal first stage alone.", "It ends 2.2 meV per atom below the state that HSE06 reaches from r²SCAN+rVV10's moments alone, on the same structure.", "Its orbitals have less symmetry than the structure, which wasn't relaxed in that state.", "A distortion would probably widen the gap, and an edge may lie at only some of the k-points that the structure makes equivalent.", "The remaining notes are on the crystal's structure and ground state.", "The crystal's relaxation moved far from the starting structure."]}, "run_times": {"this_property": ["HSE06 single point with band energies (20 atoms, 16 k-points, bands at 6 k-points, spin-polarised): 51 s on 32 vCPUs (Intel Xeon).", "PBEsol+U single point (20 atoms, 6 k-points, spin-polarised): 17 s on 4 vCPUs (Intel Xeon).", "PBEsol+U single point (20 atoms, 6 k-points, spin-polarised): 29 s on 16 vCPUs (Intel Xeon).", "PBEsol+U search for the lowest filling of the orbitals (20 atoms, 6 k-points, spin-polarised, light settings): 4.3 min on 4 vCPUs (Intel Xeon).", "HSE06 single point with band energies (20 atoms, 16 k-points, bands at 6 k-points, spin-polarised): 23 min on 32 vCPUs (Intel Xeon).", "Together these used 13 vCPU-hours."]}}